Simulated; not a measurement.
{"formula": "Sn3Te4", "space_group": "R-3m", "property": "band gap", "method": {"name": "HSE06, without phonons or spin–orbit coupling", "program": "dft", "known_error": "In our tests HSE06 closed several narrow gaps, of up to 0.3 eV, and an optical one of 0.75 eV. A zero can also be false where the real crystal has a lower symmetry."}, "notes": ["The calculation keeps the crystal's symmetry, so it could miss a gap that needs orbitals or charges to order, or atoms to pair."], "values": {"band_gap_eV": 0.0, "band_gap_with_spin_orbit_eV": null}, "structure": {"cell": {"a": 4.266, "c": 42.544}, "sites": [["Sn", "3a", 0, 0, 0], ["Sn", "6c", 0, 0, 0.2417], ["Te", "6c", 0, 0, 0.1301], ["Te", "6c", 0, 0, 0.3764]], "relaxed_in": "r²SCAN+rVV10", "starting_structure": "a calculated one from the Alexandria database"}, "ground_state": {"method": "r²SCAN+rVV10", "program": "dft", "energy_above_hull_meV_per_atom": 0, "band_gap_eV": 0.0, "band_gap_with_spin_orbit_eV": 0.0, "magnetic_order": "none"}, "notes_on_the_results": {"notes": ["HSE06 with spin–orbit coupling wasn't run, since so plain a metal would have no gap with it either."]}, "run_times": {"this_property": ["HSE06 single point with band energies (7 atoms, 100 k-points, bands at 6 k-points): 29 min on 16 vCPUs (AMD EPYC)."]}}